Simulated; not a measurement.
{"what": "the O 1s and Hf 4f XPS lines at a defect", "defect": "interstitial H", "place": "0.2 Å into the amorphous HfO₂ from interface 1, monolayer MoS₂ under amorphous HfO₂", "stack": "amorphous HfO₂ on monolayer MoS₂", "series": ["XPS lines: interstitial H in a stack of amorphous HfO₂ on monolayer MoS₂, by its depth at interface 1, monolayer MoS₂ under amorphous HfO₂"], "model": "The clean cell has 198 atoms and is 12.7 × 11.0 Å in the plane. It repeats 6 Å of monolayer MoS₂ and 13 Å of amorphous HfO₂, with no vacuum. The periodic stack alternates unstrained monolayer MoS₂ with amorphous HfO₂, whose outermost O atoms are 11 Å apart, across van der Waals gaps. One S atom has a weak bond of 2.9 Å to an exposed Hf. The oxide's faces have 2.9 hydroxyl groups per nm². The oxide was melted and quenched alone, between flat walls, on the learned potential NEP89, and then annealed on the learned potential PET-MAD, while a restraint kept the film from polarising along the normal. This one was chosen from 8 that r²SCAN+rVV10 relaxed, by their energies, gaps, built-in fields and odd coordinations. r²SCAN+rVV10 aged it by keeping whichever of 252 local disturbances lowered it without ordering the glass further, and relaxed its atoms and its period. It is one model of many possible local structures.", "method": "XPS binding energies by ΔSCF in VASP 6.6.1, with plane waves to 420 eV and PAW potentials, in the screened hybrid HSE06, the meta-GGA r²SCAN and the GGA PBEsol, each self-consistent. A binding energy is the total energy with one core electron taken from one atom, less the ground state's, with the atoms held. The valence electrons relax about the hole. The hole is spherical and has no spin, and the other core electrons are frozen, so there are no multiplets, spin–orbit splittings, satellites or widths. The structures were relaxed beforehand in our DFT code's HSE06 with D3(BJ). The runs have the one k-point (¼, ¼, ¼). The electron leaves the cell, and the hole's periodic images are removed by this study's own solution of Komsa and Pasquarello's model, with the layers' calculated optical permittivities. That leaves a lone hole at its nearest interface, with the thick layer on each side going on for ever, and with any layer of under 8.5 Å between them as it is. No layer has free carriers. That model has 0.9 Å of vacuum on each side of the monolayer, which best fitted the calculated potential about holes in such stacks. The defect has the lowest form that a search found near its site, from starts that were built by rule or proposed by learned potentials. It's named as it was built, and its bonds show what it became. Only a few of the added and near atoms have a hole. Most near ones were picked for a bond to an added atom or for the largest change of their potential in our DFT code, so they aren't typical. Each charge has the spin that a search for lower electronic states found in our DFT code, and keeps it with the hole. Of the charges that stayed at the defect, those given are up to three that HSE06 has lowest as the Fermi level crosses the gap of monolayer MoS₂, with the one at its top, and the neutral one of a bare O vacancy. None under −4 was tried, and those over +4 only for some impurities and added protons. The defect's own images are removed by that model too, with static permittivities, and its cell is lined up with the clean stack at the far atoms. The PAW files are H, Hf_sv_GW, Mo_sv, O and S_GW. VASP's warning from BRMIX comes once, as a charged cell's run starts from neutral atoms' densities, and is harmless there. Where mixing didn't settle, a run went on by direct minimisation, and any error from FEXCP is that first try's.", "known_errors": "Against measurements, this study's HSE06 values (r²SCAN's at metals) were off on average by 0.32 eV (28.4%) in 55 shifts of atoms at interfaces or defects (with the right sign in 50 of the 51 of 0.3 eV or more), 0.33 eV (12.1%) in 16 shifts between layers (with the right sign in 16 of the 16 of 0.3 eV or more) and 0.42 eV (42% of a typical shift of 1 eV) in 38 lines counted from another element's or from a metal's Fermi level. Our marks are 25% with nine right signs in ten for each of the first two groups, and 0.5 eV for the third. By those, the first misses. Without GeO₂'s values, whose miss led us to change Ge's PAW file, the first group was 0.29 eV (26.6%) off, and the first misses. 49 more measured values have no calculated one. A measured peak's assignment to a bonding is itself often inferred, and some were measured on another shell, as Ga's and Ge's 3d. Of the shifts in the first two groups, O's 12 were 0.50 eV (32.1%) off. As a test of the frozen core, HSE06's shifts between gas molecules were set against all-electron ΔSCF in PySCF: O 1s was, on average over 15 shifts, 0.02 eV (1%) off; Hf 4f was, on average over 3 shifts, 0.29 eV (21%) too large. In r²SCAN, a cell of twice the area moved six shifts in three clean stacks by up to 0.04 eV (4% of a shift of 1 eV), and a 4 × 4 mesh of k-points by up to 0.01. A shift between two layers includes this model's interface dipole. Its error can only be judged from the band offsets, which have the functional's own error too. Over this study's defects the size checks average 0.02, 0.03 and 0.07 eV at charges 0, ±1 and ±2 (about 9, 3 and 6% of the initial-state changes), though far-reaching forms have none. At ±3 and ±4, where few have one, the correction for the defect's images averages 0.4 eV (25%). No higher charge has one, so those are the least sure. ", "conventions": "A shift is positive where the binding energy is higher, and counts from a layer's mean line in the clean stack: O 1s and Hf 4f from that of the amorphous HfO₂. A mean line is that of the layer's regular inner atoms, with their mean initial state and the mean screening of up to three of them. A shift's initial-state part is that of the core's Kohn–Sham level in the ground state, and its final-state part is the rest, which comes from how the hole is screened. Each binding energy is calculated as a difference from the same line in a gas, and put on an absolute scale by the measured O 1s at 539.9 eV in H₂O (as given in Huang, J. Chem. Theory Comput., 20, 7990, 2024). A shift uses no measured value. The valence edge of monolayer MoS₂ is the lone sheet's, at the layer's middle in the clean stack, in each functional's own bands, and a crystal's includes spin–orbit coupling. Its distance from this cell's last filled level is our DFT code's, with r²SCAN's for PBEsol. A measurement from the Fermi level is higher by that level's height over the edge. An IAO charge is an atom's charge in our DFT code's intrinsic atomic orbitals, in HSE06, without the hole. Atoms keep their numbers in the clean stack. A depth counts from the plane that divides two layers, which an interface's own atoms can lie on either side of. Interface 1 is monolayer MoS₂ under amorphous HfO₂. Interface 2 is monolayer MoS₂ over amorphous HfO₂. Added atoms follow the last. A change is an atom's binding energy with the defect, less its own in the clean stack. Places in Å count from the defect's centre, with z across the layers. A size check is what a cell of twice the area, relaxed again, would add to a line's initial-state part, going by the potential at that atom in our DFT code's HSE06. The values don't include it.", "mean_lines_of_the_clean_stack": [{"line": "Hf 4f", "layer": "amorphous HfO₂", "inner_atoms": 26, "of_which_a_hole_counts_in_the_mean": 3, "shift_eV": "the zero", "Hf 4f binding energy from the valence edge of monolayer MoS₂, less that of gaseous HfF₄ from the vacuum, eV": {"HSE06": -10.77, "r²SCAN": -10.34, "PBEsol": -10.14}, "standard_deviation_of_their_initial_state_shifts_in_PBEsol_eV": 0.25, "slope_of_the_layer's_initial_state_shifts_along_z_in_PBEsol_eV_per_nm": 0.07, "part of the line that is screening by the other layers, in the continuum model, eV": 0.0}, {"line": "O 1s", "layer": "amorphous HfO₂", "inner_atoms": 63, "of_which_a_hole_counts_in_the_mean": 3, "shift_eV": "the zero", "O 1s binding energy from the valence edge of monolayer MoS₂, eV": {"HSE06": 528.33, "r²SCAN": 528.68, "PBEsol": 529.02}, "standard_deviation_of_their_initial_state_shifts_in_PBEsol_eV": 0.26, "slope_of_the_layer's_initial_state_shifts_along_z_in_PBEsol_eV_per_nm": 0.07, "part of the line that is screening by the other layers, in the continuum model, eV": 0.0}], "the_same_atoms_in_the_clean_stack": [{"atom": "O160", "place": "1.1 Å into the amorphous HfO₂ from interface 1", "bonds_angstrom": {"Hf69": 1.963, "Hf75": 2.002}, "bond_angles_degrees": [103], "iao_charge": -0.78, "O 1s shift, eV": {"HSE06": -1.06, "r²SCAN": -1.01, "PBEsol": -0.96}, "parts_of_PBEsol's_shift_eV": {"initial_state": -0.68, "final_state": -0.28}}, {"atom": "Hf69", "place": "2.2 Å into the amorphous HfO₂ from interface 1", "bonds_angstrom": {"O160": 1.963, "O129": 2.036, "O190": 2.126, "O178": 2.15, "O124": 2.157, "O166": 2.337}, "iao_charge": 1.56, "Hf 4f shift, eV": {"HSE06": -0.24, "r²SCAN": -0.24, "PBEsol": -0.2}, "parts_of_PBEsol's_shift_eV": {"initial_state": -0.17, "final_state": -0.03}}], "with_the_defect": [{"charge": "+1", "net_spin_moment_mu_B": 0, "Fermi levels at which our DFT code's HSE06 has it lowest of the charges that stayed at the defect, in eV over the valence edge of monolayer MoS₂ where that layer comes nearest, in a gap of 2.12 eV": [0.0, 2.12], "place": "0.2 Å into the amorphous HfO₂ from interface 1", "new_bonds_angstrom": {"O160–H199": 0.97}, "atoms_with_a_hole": [{"atom": "O160", "which": "bonded to the added H", "place": "1.1 Å into the amorphous HfO₂ from interface 1", "bonds_angstrom": {"H199": 0.968, "Hf69": 2.096, "Hf75": 2.175}, "bond_angles_degrees": [99, 112, 120], "iao_charge": -0.77, "O 1s shift, eV": {"HSE06": 1.63, "r²SCAN": 1.62, "PBEsol": 1.46}, "parts_of_PBEsol's_shift_eV": {"initial_state": 1.0, "final_state": 0.46}, "change_eV": {"HSE06": 2.69, "r²SCAN": 2.62, "PBEsol": 2.42}, "parts_of_PBEsol's_change_eV": {"initial_state": 1.68, "final_state": 0.74}, "size_check_eV": 0.01}, {"atom": "Hf69", "which": "2.7 Å from the defect's centre", "place": "2.3 Å into the amorphous HfO₂ from interface 1", "bonds_angstrom": {"O129": 1.979, "O160": 2.096, "O190": 2.102, "O178": 2.111, "O124": 2.122, "O166": 2.282}, "iao_charge": 1.59, "Hf 4f shift, eV": {"HSE06": 0.41, "r²SCAN": 0.37, "PBEsol": 0.36}, "parts_of_PBEsol's_shift_eV": {"initial_state": 0.36, "final_state": 0.0}, "change_eV": {"HSE06": 0.64, "r²SCAN": 0.61, "PBEsol": 0.56}, "parts_of_PBEsol's_change_eV": {"initial_state": 0.53, "final_state": 0.03}, "size_check_eV": 0.01}], "near_atoms_angstrom": {"H199": [0.0, 0.0, 0.0], "O160": [0.35, 0.17, 0.89], "S2": [-0.86, -0.5, -1.79], "Hf75": [-1.18, 0.99, 2.2], "Hf69": [0.97, -1.44, 2.08], "S7": [2.32, -0.48, -1.75], "S10": [0.74, 2.27, -1.75], "O128": [-2.73, 0.62, 1.06], "O139": [-0.57, 2.81, 1.33], "O166": [-1.04, -0.82, 2.99], "O190": [-0.23, -3.11, 1.66], "O95": [0.8, 1.23, 3.24], "Mo9": [-0.85, 1.35, -3.29], "Mo6": [0.74, -1.4, -3.3], "O124": [3.0, -0.84, 1.96], "Hf77": [1.45, 2.8, 1.97], "S27": [0.72, -3.23, -1.76]}, "PBEsol's initial-state changes of the near atoms' lines, with no hole, eV": {"O160 1s": 1.68, "S2 2p": 0.31, "Hf75 4f": 0.44, "Hf69 4f": 0.53, "S7 2p": 0.15, "S10 2p": 0.15, "O128 1s": 0.2, "O139 1s": 0.2, "O166 1s": 0.27, "O190 1s": 0.19, "O95 1s": 0.3, "Mo9 3d": 0.16, "Mo6 3d": 0.16, "O124 1s": 0.18, "Hf77 4f": 0.17, "S27 2p": 0.13}}], "agreement_of_the_functionals_on_the_changes": {"margin": 0.1, "all methods": {"on_each_atom's_sign": {"agree": 2, "disagree": 0}, "on_each_pair's_order": {"agree": 1, "disagree": 0}}, "r²SCAN against HSE06": {"on_each_atom's_sign": {"agree": 2, "disagree": 0}, "on_each_pair's_order": {"agree": 1, "disagree": 0}, "mean_difference": -0.05, "mean_absolute_difference_as_percent_of_the_mean_size": 3.0, "mean_absolute_difference_in_changes_between_atoms_as_percent_of_their_mean_size": 2.0}, "PBEsol against HSE06": {"on_each_atom's_sign": {"agree": 2, "disagree": 0}, "on_each_pair's_order": {"agree": 1, "disagree": 0}, "mean_difference": -0.175, "mean_absolute_difference_as_percent_of_the_mean_size": 10.5, "mean_absolute_difference_in_changes_between_atoms_as_percent_of_their_mean_size": 9.3}}, "median minutes for one hole on 32 CPUs, with each functional starting from the last one's orbitals": {"PBEsol": 3.3, "r²SCAN": 4.7, "HSE06": 33.1}, "run_times": ["single points of the ground state in VASP, in PBEsol, then r²SCAN, then HSE06, 2 runs (198 to 199 atoms): 2,297 to 3,165 s each on 32 vCPUs (AMD EPYC).", "single points with a core hole in VASP, in PBEsol, then r²SCAN, then HSE06, 10 runs (198 to 199 atoms): 1,516 to 3,762 s each on 32 vCPUs (AMD EPYC)."]}